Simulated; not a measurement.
{"formula": "Ca2Rh3ZnAs4", "space_group": "P-4m2", "property": "electric field gradients and quadrupole couplings", "method": {"name": "r²SCAN", "program": "dft", "known_error": "In our tests on 74 crystals, 83 quadrupole couplings of various elements lay typically 10% from the measured ones, and within 25% four times in five, though small ones can be far off."}, "notes": ["The gradients are for atoms at rest. Vzz is the tensor's principal value of largest size. A coupling is the size of eQVzz/h, for the isotope's tabulated quadrupole moment Q (Stone, IAEA, INDC(NDS)-0833, 2021). A site's number counts its element's sites in the structure's order."], "caution": "Some of these results are doubtful; see the notes after them.", "structure": {"cell": {"a": 4.263, "c": 10.082}, "sites": [["Ca", "2g", 0, 0.5, 0.256], ["Rh", "1a", 0, 0, 0], ["Rh", "2g", 0, 0.5, 0.6175], ["Zn", "1b", 0.5, 0.5, 0], ["As", "1c", 0.5, 0.5, 0.5], ["As", "1d", 0, 0, 0.5], ["As", "2g", 0, 0.5, 0.8593]], "relaxed_in": "r²SCAN", "starting_structure": "a calculated one from the Alexandria database"}, "values": {"sites": {"Ca": {"Vzz_1e21_V_per_m2": 0.63, "asymmetry": 0.95, "isotope": "43Ca", "quadrupole_coupling_size_MHz": 0.625, "highest_NQR_line_MHz": 0.121}, "Rh1": {"Vzz_1e21_V_per_m2": -1.18, "asymmetry": 0.0}, "Rh2": {"Vzz_1e21_V_per_m2": -4.06, "asymmetry": 0.66}, "Zn": {"Vzz_1e21_V_per_m2": -0.28, "asymmetry": 0.0, "isotope": "67Zn", "quadrupole_coupling_size_MHz": 0.822, "highest_NQR_line_MHz": 0.247}, "As1": {"Vzz_1e21_V_per_m2": -9.36, "asymmetry": 0.0, "Vzz_axis": "along c", "isotope": "75As", "quadrupole_coupling_size_MHz": 70.4, "highest_NQR_line_MHz": 35.2}, "As2": {"Vzz_1e21_V_per_m2": -8.27, "asymmetry": 0.0, "Vzz_axis": "along c", "isotope": "75As", "quadrupole_coupling_size_MHz": 62.2, "highest_NQR_line_MHz": 31.1}, "As3": {"Vzz_1e21_V_per_m2": -2.05, "asymmetry": 0.68, "Vzz_axis": "at right angles to c", "isotope": "75As", "quadrupole_coupling_size_MHz": 15.4, "highest_NQR_line_MHz": 8.29}}}, "ground_state": {"method": "r²SCAN", "program": "dft", "energy_above_hull_meV_per_atom": 128, "magnetic_order": "none"}, "notes_on_the_results": {"notes": ["By Löwdin's projections, As1's p orbital along the axis of Vzz holds 1.31 electrons, and the two across it 1.10 each on average; As2's p orbital along the axis of Vzz holds 1.31 electrons, and the two across it 1.11 each on average; As3's p orbital along the axis of Vzz holds 1.31 electrons, and the two across it 1.33 each on average. These counts move charge from anions to cations, so they compare only between sites with like neighbours, and to about 0.03 electron. In our tests such counts followed large changes of a gradient, but not always those of about 10%.", "At Ca, Rh1, Rh2 and Zn, a coarser mesh of k-points may change the gradient by up to a quarter, or by 0.04 × 10²¹ V/m² where it is small.", "Where the asymmetry is near 1, Vzz's sign and axis say little."]}, "run_times": {"this_property": ["r²SCAN single point with electric field gradients (10 atoms, 2,250 k-points): 23 s on 16 vCPUs (AMD EPYC).", "r²SCAN single point with electric field gradients (10 atoms, 1,024 k-points): 1.7 min on 4 vCPUs (Intel Xeon).", "r²SCAN single point (10 atoms, 486 k-points): 80 s on 4 vCPUs (Intel Xeon).", "Together these used 18 vCPU-minutes."]}}